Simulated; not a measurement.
{"formula": "Ca2Co3As4", "space_group": "P-4m2", "property": "orbital make-up of the electronic states", "method": {"name": "r²SCAN, with Löwdin's projections of the states", "program": "our DFT code", "known_error": "In our tests on 61 crystals, our DFT code and VASP agreed within 0.05 eV on a centre and 1 point on a share nine times in ten, but another choice of orbitals often changes a share by 10 to 60% of itself, and typically moves a centre by 0.1 eV, or by 0.3 for an early metal's d and 0.7 for a metal's p."}, "notes": ["Our DFT code projects the states on free atoms' orbitals, made orthogonal by Löwdin's method, and our own script averages over energy, so counts and shares are approximate.", "A shell's centre is the mean energy of the middle 80% of its filled states, over all its element's atoms, and its marks are the means around their 10% and 90% points. Its count includes its share of the bonds, so a formally empty shell has one too.", "Energies are from the Fermi level, and states are counted down to −12 eV, or −17 for As 4s and As 4p. A shell may have gaps between its marks, so its centre is a mean and needn't be a level. Weight in a distant band can pull a mark far out, and the centre too.", "Densities of states are of both spins, and are converged to about 5%, except beside narrow peaks and in dips. Those at the Fermi level are averaged over about 0.1 eV, so beside a steep edge they take in its tail.", "The rest of the states lies in shells that aren't named, such as most elements' outer s, or in no orbital, as between the atoms. Most metals' empty p shells aren't projected on, so their neighbours' counts and shares take in part of that weight.", "The empty d shell of Ca is projected on for the shares, and not for the counts.", "The d shell of Ca is wide enough to take in part of the neighbours' states, so its weight at the Fermi level can be too high.", "The remaining notes are on the crystal's structure and ground state.", "r²SCAN puts the magnetic metals Cr, Fe and Co too low in energy beside many of their compounds, so one that has been made can seem unstable, most of all where that element is among its competing phases.", "r²SCAN can give a metal moments that are too large, or that the real one lacks, and can choose the wrong order."], "values": {"filled_shells": {"Co 3d": {"electrons_per_atom": 8.0, "centre_eV": -1.89, "lower_mark_eV": -4.0, "upper_mark_eV": -0.6}, "As 4s": {"electrons_per_atom": 1.7, "centre_eV": -11.63, "lower_mark_eV": -13.0, "upper_mark_eV": -7.4}, "As 4p": {"electrons_per_atom": 3.9, "centre_eV": -3.85, "lower_mark_eV": -6.0, "upper_mark_eV": -1.1}}, "states_at_the_fermi_level_per_eV_per_atom": 0.49, "mean_states_per_eV_per_atom_in_ranges_from_the_fermi_level": {"−1.5 to 0 eV": 0.98, "−0.3 to 0 eV": 0.58, "0 to 0.3 eV": 0.44, "0 to 1.5 eV": 0.48}, "shares_at_the_fermi_level_percent": {"Co 3d": 54, "As 4p": 25, "Ca 3d": 11, "As 4s": 3, "the rest": 7}, "states_at_the_fermi_level_per_eV_per_atom_of_its_element": {"Ca 3d": 0.24, "Co 3d": 0.8, "As 4s": 0.033, "As 4p": 0.28}}, "structure": {"cell": {"a": 4.003, "c": 9.813}, "sites": [["Ca", "2g", 0, 0.5, 0.2594], ["Co", "1a", 0, 0, 0], ["Co", "1b", 0.5, 0.5, 0], ["Co", "1c", 0.5, 0.5, 0.5], ["As", "2g", 0, 0.5, 0.6075], ["As", "2g", 0, 0.5, 0.8812]], "relaxed_in": "r²SCAN", "starting_structure": "a calculated one, made by putting other elements into a structure from the Materials Project or the Crystallography Open Database and relaxing it with the learned potential PET-OMat"}, "ground_state": {"method": "r²SCAN", "program": "our DFT code", "energy_above_hull_meV_per_atom": 56, "magnetic_order": "ferromagnetic"}, "notes_on_the_results": {"notes": ["Within 1.5 eV of the Fermi level the density of states, per eV and atom and averaged over about 0.1 eV, is highest (1.27) at −1.10 eV. It stays above half of that from −2.48 to −0.23 eV, which reaches beyond those 1.5 eV. Within 1.5 eV of the Fermi level it is lowest (0.36) at +0.80 eV."]}, "run_times": {"this_property": ["Our DFT code, r²SCAN single point with density of states, 2 runs (9 atoms, 324 k-points, 1,792-point k-mesh for the density of states, spin-polarised): 46 to 84 s each on 16 vCPUs.", "Of these, the runs added for the analysis of the shells (methods run: r²SCAN) used 22 vCPU-minutes.", "Of these, the runs added for the analysis of the Fermi level (methods run: r²SCAN) used 12 vCPU-minutes.", "A calculation may also rest on runs that weren't added for it."]}}